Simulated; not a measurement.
{"formula": "AgCdInSe3", "space_group": "Cm", "property": "refractive index and optical absorption", "method": {"name": "r²SCAN+rVV10 by independent particles, moved to HSE06's gap, without excitons, local fields, phonons or spin–orbit coupling", "program": "dft", "known_error": "In our tests on 54 crystals with direct gaps over 1.2 eV, it missed the refractive index measured below the gap by 3% on average, while Abbe numbers were about a quarter too high, and absorption near the edge was often only half the measured."}, "notes": ["The onsets share the error of HSE06's gap. In our tests on 80 compounds of Cu or Ag, HSE06 missed the measured gap by 0.35 eV on average, and was usually too narrow.", "The remaining notes are on the crystal's structure and ground state.", "r²SCAN+rVV10 puts Cu's and Ag's filled d levels too high, so such a compound's gap is typically 0.6 to 1.1 eV too narrow, and can close."], "caution": "Some of these results are doubtful; see the notes after them.", "structure": {"cell": {"a": 14.226, "b": 4.26, "c": 6.13, "beta": 115.66}, "sites": [["Ag", "2a", 0, 0, 0], ["Cd", "2a", 0.3338, 0, 0.3316], ["In", "2a", 0.662, 0, 0.6448], ["Se", "2a", 0.1647, 0, 0.9035], ["Se", "2a", 0.498, 0, 0.2452], ["Se", "2a", 0.8305, 0, 0.5821]], "relaxed_in": "r²SCAN+rVV10", "starting_structure": "a calculated one, made by putting other elements into a structure from the Materials Project or the Crystallography Open Database and relaxing it with the learned potential PET-OMat"}, "values": {"refractive_index_at_long_wavelengths": 2.72, "electronic_permittivity": 7.38, "refractive_index_at_589_nm": 2.74, "refractive_index_at_589_nm_by_polarisation": {"along b": 2.52, "at 12° from a": 2.82, "at 37° from c": 2.85}, "birefringence_at_long_wavelengths": 0.068, "birefringence_at_589_nm": 0.33, "abbe_number": null, "onset_of_direct_absorption_at_1_per_μm_eV": 0.77, "onset_above_band_gap_eV": 0.03, "onset_of_direct_absorption_at_10_per_μm_eV": 2.54, "direct_absorption_at_589_nm_per_μm": 8.2, "efficiency_of_an_ideal_solar_cell_0.5_μm_thick_by_direct_absorption_percent": 22.7}, "ground_state": {"method": "r²SCAN+rVV10", "program": "dft", "energy_above_hull_meV_per_atom": 14, "magnetic_order": "none"}, "notes_on_the_results": {"notes": ["Every transition is moved up by 0.56 eV, which makes the least direct gap 0.74 eV, as in HSE06. That is also its band gap.", "The transition across r²SCAN+rVV10's least direct gap, at Γ, is allowed: its Kane energy 2|p|²/m is 1.6 eV, as a mean over polarisations.", "Some polarisation reaches 1 per μm at 0.74 eV, and at 1.17 eV all of them do, a spread of 0.43 eV.", "Up to 8 eV, the mean ε₂, smoothed, has peaks of 5.4 at 3.5 eV, 8.5 at 6.0 eV and 8.1 at 7.3 eV.", "Light of 589 nm lies above the direct gap, so the index there is the real part of a complex one, which we haven't tested and which can change fast with the wavelength. The mean index rises by 0.0722 from 656 to 486 nm, for an Abbe number of 24.0, which doesn't count, since the crystal absorbs at or near those wavelengths.", "Sunlight (AM1.5G) offers 58.3 mA/cm² above the band gap of 0.74 eV, of which a film 500 nm thick on a mirror, with no reflection at its front, absorbs 53.8. With only the radiative loss of a perfect absorber with that gap, a film's efficiency would be 22.7%. That is as uncertain as the absorption near the edge.", "The shift exceeds the gap that it corrects, so the strength of the absorption near the edge is uncertain."]}, "run_times": {"this_property": ["HSE06 single point with band energies, 2 runs (6 atoms, 135 k-points): 2.6 min (bands at 1 k-point) and 2.9 min (bands at 5 k-points) on 16 vCPUs (Intel Xeon).", "HSE06 single point (6 atoms, 135 k-points): 58 s on 16 vCPUs (AMD EPYC).", "r²SCAN+rVV10 single point with independent-particle optics, 2 runs (6 atoms, 192 k-points): 26 s (1 k-point for the optics, 9 empty bands) and 22 min (31 empty bands) on 4 vCPUs (AMD EPYC).", "Together these used 3.2 vCPU-hours."]}}